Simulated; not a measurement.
{"formula": "CsMo2O2(PO4)(P2O7)", "space_group": "P2/c", "property": "relaxed structure and formation energy", "method": {"name": "r²SCAN+U (U = 2.7 eV on Mo)", "program": "dft", "known_error": "On oxides and halides with a U in our tests, it missed measured formation enthalpies by 0.03 eV per atom and volumes by 1% on average. Its competing phases and elements may have used one too. Put on one zero, their energies agreed within 0.13 meV per atom in nine of ten, but about one magnetic run in fifty ended in another state."}, "notes": ["The hull is built from a list of measured and predicted phases of these elements, in the same method. Most of those were relaxed by a learned potential and then loosely by DFT, which in a few left the potential's cell as it was.", "The energies of the metals with a U, and of O₂, F₂ and Cl₂, each have a shift that is fitted to measured formation enthalpies.", "A label such as P1 counts that element's sites, in the structure's order.", "The formation energy is relative to bcc Cs, Mo's fitted energy, black P (measured enthalpies usually start from red P or else from white P, which lies higher) and O₂'s fitted energy.", "The gap in r²SCAN+U may be too narrow, but a U on Mo or W can also open a gap in a crystal that is really a metal.", "r²SCAN+U can choose the wrong magnetic order, or give one to a crystal that really has none.", "A U can give moments to a compound with one d electron that really has none, as it does the metal SrVO₃, and VO₂, whose ions really pair."], "caution": "Some of these results are doubtful; see the notes after them.", "structure": {"cell": {"a": 7.66, "b": 8.481, "c": 9.033, "beta": 101.32}, "sites": [["Cs", "2e", 0, 0.2016, 0.25], ["Mo", "4g", 0.2842, 0.2339, 0.9309], ["P", "2f", 0.5, 0.0462, 0.25], ["P", "4g", 0.3501, 0.4394, 0.6355], ["O", "2f", 0.5, 0.4649, 0.25], ["O", "4g", 0.0784, 0.1601, 0.9146], ["O", "4g", 0.2372, 0.3562, 0.7329], ["O", "4g", 0.2369, 0.4385, 0.0377], ["O", "4g", 0.3735, 0.1513, 0.14], ["O", "4g", 0.384, 0.0516, 0.8342], ["O", "4g", 0.4457, 0.3277, 0.5483]], "relaxed_in": "r²SCAN+U (U = 2.7 eV on Mo)", "before_relaxation": {"source": "a calculated one from the Materials Project", "space_group": "P2/c", "cell": {"a": 7.84, "b": 8.632, "c": 9.167, "beta": 100.78}, "sites": [["Cs", "2e", 0, 0.2285, 0.25], ["Mo", "4g", 0.2906, 0.2348, 0.9323], ["P", "2f", 0.5, 0.0446, 0.25], ["P", "4g", 0.352, 0.4398, 0.6378], ["O", "2f", 0.5, 0.4651, 0.25], ["O", "4g", 0.0834, 0.1657, 0.919], ["O", "4g", 0.2395, 0.3588, 0.735], ["O", "4g", 0.2416, 0.4388, 0.0414], ["O", "4g", 0.3785, 0.1489, 0.1397], ["O", "4g", 0.3828, 0.0526, 0.8311], ["O", "4g", 0.4456, 0.3282, 0.5507]]}}, "values": {"formation_energy_eV_per_atom": -2.346, "energy_above_hull_meV_per_atom": 0, "band_gap_eV": 2.59, "gap_is_direct": true, "least_direct_gap_eV": 2.59, "density_g_per_cm3": 3.61, "volume_Å3_per_atom": 15.14, "magnetic_order": "antiferromagnetic", "kind_of_order_is_decided_in_this_method": true, "net_moment_μB_per_formula_unit": 0.0, "dimensions_of_bonding": 3, "is_polar": false, "nearest_neighbours_Å": {"P–O": 1.51, "Mo–O": 1.68, "Cs–O": 3.22}, "neighbours": {"Cs": "10 O at 3.22 to 3.60 Å [2 more O at 4.06 Å]", "Mo": "6 O (1 at 1.68 and 5 at 2.00 to 2.19 Å) [MoO₆ octahedron, uneven bonds, angles 83 to 96°]", "P1 and P2": "4 O at 1.51 to 1.61 Å", "O1": "2 P at 1.61 Å (119° apart)", "O2": "1 Mo at 1.68 Å and 2 Cs at 3.22 and 3.41 Å", "O3 and O7": "1 P at 1.51 to 1.52 Å and 1 Mo at 2.04 to 2.19 Å (P–O–Mo 136 to 137°)", "O4, O5 and O6": "1 P at 1.52 to 1.53 Å, 1 Mo at 2.00 to 2.05 Å (P–O–Mo 136 to 162°) and 1 Cs at 3.24 to 3.60 Å"}, "shortest_distances_of_other_pairs_Å": {"Cs–Mo": 3.95}, "lowest_mixture_of_other_formulas": [{"formula": "CsMoO(P2O7)", "space_group": "P2_1/c", "share_of_atoms": 0.632, "formation_energy_eV_per_atom": -2.398, "structure_is_from": "the Materials Project"}, {"formula": "MoO(PO4)", "space_group": "P4/n", "share_of_atoms": 0.368, "formation_energy_eV_per_atom": -2.251, "structure_is_from": "the Materials Project"}], "energy_above_that_mixture_meV_per_atom": -2}, "notes_on_the_results": {"notes": ["DFT reaches this structure both by itself and after a learned potential has taken the relaxation's first steps. No distortion of lower symmetry was looked for, except any that an order of spins or orbitals brings, so the crystal may be unstable against one.", "Through its 6 O, Mo shares corners with 5 P. Through its 4 O, P1 shares corners with 4 Mo. Through its 4 O, P2 shares corners with 3 Mo and 1 P (P–O–P 119°). That count leaves out Cs.", "Another structure of this formula, one from the Materials Project in space group P2_1, lies 2 meV per atom below the crystal, which counts as a tie, and its volume is about 4% larger.", "The relaxed crystal is itself among the listed phases, one from the Materials Project, and the Materials Project or the COD lists a sample in its space group.", "Occupations of the d shells' natural orbitals, out of 1 for each spin, with U = 2.7 eV on Mo: Mo, majority 0.97, 0.41, 0.37 × 2, 0.31 and minority 0.38, 0.32, 0.31, 0.30, 0.17.", "The electrons with a U may settle in several states, and this is the lowest that a search found in this cell.", "The band gap is direct, at the zone-boundary point k = (0, 0.5, 0). The conduction bands are as low at the zone-boundary point k = (0, 0.5, 0.5), to within 0.01 eV. Here k is in the reciprocal axes of the conventional cell."]}, "run_times": {"relaxation_and_ground_state": ["The learned potential PET-MAD, first guess at the structure, which DFT may not use (38 atoms): 24 s on 4 vCPUs (AMD EPYC).", "r²SCAN+U single point, 29 runs: from 9 s (38 atoms, 3×3×3 k-mesh, light settings) to 97 s (38 atoms, 72 k-points, spin-polarised) on 16 vCPUs (AMD EPYC), summing to 14 min.", "r²SCAN+U search for the lowest filling of the orbitals, 3 runs (38 atoms, 6 k-points, spin-polarised, light settings): 58 s to 2.8 min each on 4 vCPUs (AMD EPYC), summing to 5.2 min.", "r²SCAN+U relaxation, 2 runs (38 atoms, spin-polarised): 40 s (12 k-points, 10 steps) and 55 s (3×3×3 k-mesh, 9 steps) on 16 vCPUs (AMD EPYC).", "r²SCAN+U single point with band energies, 2 runs (38 atoms, 72 k-points, spin-polarised): 2.1 min (bands at 45 k-points) and 3.0 min (bands at 70 k-points) on 16 vCPUs (AMD EPYC).", "Together these used 5.9 vCPU-hours."]}}